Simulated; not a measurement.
{"material": "amorphous SiO₂/largely crystalline HfO₂ with an oxide layer of 75% Ce and 25% Ta", "family": "dipole layers between amorphous silica and largely crystalline hafnia", "design": {"dopant": "Ce", "codopant": "Ta", "share": 25}, "added_cations_1e14_per_cm2": {"Ce": 5.44, "Ta": 1.81}, "method": "Learned potentials made this structure. NEP89 quenched the two films, and PET-MAD relaxed them, and then, with every mass set to 25 u, melted the middle of the stack at 5000 K, held it at 3200 K for 4.5 ps, cooled it to 1400 K in 9 ps and then to 100 K, and relaxed it. r²SCAN at 500 eV (PAW, Γ point, dipole correction) then relaxed it for up to 12 steps, towards 0.12 eV/Å. Atoms tagged 0 stayed where the potentials put them, and those tagged 2 moved as one body. The undoped stacks' and crystalline oxides' values were calculated beforehand in the DFT code, with the same PAW files. A threshold shift is the vacuum step of a blank, which is the same stack with a layer of HfO₂, less this stack's.", "check_against_measurements": "This method missed its check: for six elements, differences between mean shifts were 0.32 V off, where 0.25 was allowed and predicting no change gives 0.44. That supports a large change's direction, and not its size. The other quantities are unchecked. No measured shift was compared for Ce.", "limits": "There is no silicon channel, gate metal or fixed charge, and the layer was put at the interface by hand. The potentials have no explicit long-range electrostatics. PET-MAD's energies favour large dipoles more than r²SCAN's do, so it probably exaggerates differences between layers. The slab's free faces can set its gap. The melt's height is fixed by an assumed volume for each oxide, which the added thickness mostly repeats.", "note": "This is one small glass. Its step scatters from glass to glass by 0.6 to 1.2 V, depending on the layer, so only the mean of many is a prediction. A state's shares are as the DFT code divides it among the atoms, and another division would give other shares.", "zero_of_the_shifts": "The blank only adds HfO₂ to HfO₂, which should shift nothing, yet its vacuum step lies 0.26 ± 0.05 V from that of the stack with no layer, for an unknown cause. So the zero of these shifts is unsure by about that much, and those from the blank were mostly more negative than the measured ones.", "threshold_shift_of_all_cells_V": {"mean": -0.373, "standard_error": 0.055, "cells": 120, "mean_from_the_stack_with_no_layer": -0.098}, "r2SCAN": {"vacuum_step_hafnia_less_silica_eV": -1.197, "slab_gap_eV": 1.012, "highest_filled_state_shares": {"Si": 0.0, "O": 0.92, "Hf": 0.04, "Ce": 0.04, "Ta": 0.0}, "lowest_empty_state_shares": {"Si": 0.0, "O": 0.04, "Hf": 0.0, "Ce": 0.96, "Ta": 0.0}, "threshold_shift_V": -0.778, "largest_force_left_eV_per_angstrom": 0.119, "dopants": {"Ce": {"effective_coordination_number": 5.19, "oxygen_bond_angstrom": 2.241, "share_of_its_oxygens_on_Si": 0.43, "share_of_its_oxygens_on_Hf": 0.53}, "Ta": {"effective_coordination_number": 4.82, "oxygen_bond_angstrom": 1.92, "share_of_its_oxygens_on_Si": 0.4, "share_of_its_oxygens_on_Hf": 0.4}}, "Si_O_Si_bridges": 38, "oxygens_on_one_Si": 20, "O_O_bonds": 0}, "structure_from_the_learned_potentials": {"cell_angstrom": [10.5, 10.5, 30.0], "elements": "Si Si O O O Si O Si Si O O Si O O Si O O O O O O Si O O Si Si Si Si O O O Si O O O O Si O Si O O O O O Si O O O Si O O Si O Si O O Si O O O Si O Si O O O O O Si O Si O O O O Hf O Hf O Hf O O Hf O Hf Hf O O Hf O O O Hf O Hf O Hf O O O Hf O Hf O Hf Hf O Hf O O O O O O O O O O O O Hf O O O O Hf Hf O O Hf O O O Hf Hf Hf O Hf O O Hf O O O Ce Ce O Ta O Ce O O Ta O O O O Ce O Ce O O Ce O O O O O O", "tags": "0110110001000111101101101011110110011101111111001001001110100000110001002121111122221222211212122111112211122121112121212212121212222122211122111111111111111111111111111", "positions_angstrom": [[5.265, 9.789, 6.443], [7.593, 5.728, 9.499], [2.605, 4.376, 13.267], [4.364, 3.748, 6.848], [8.629, 5.155, 10.587], [10.059, 6.544, 15.388], [2.082, 4.79, 7.498], [4.171, 7.804, 8.456], [0.012, 1.104, 7.17], [4.41, 10.042, 11.733], [4.382, 6.175, 8.175], [0.307, 8.926, 6.178], [2.952, 1.602, 7.653], [0.572, 6.19, 14.144], [9.094, 9.324, 11.397], [6.973, 2.647, 11.054], [6.702, 5.376, 12.816], [5.263, 8.869, 7.82], [9.662, 2.65, 10.776], [8.456, 0.255, 10.911], [6.665, 4.502, 8.968], [4.031, 8.448, 11.588], [1.818, 2.935, 9.379], [0.81, 10.486, 6.281], [7.521, 0.228, 16.946], [8.231, 9.89, 6.415], [0.702, 0.203, 13.345], [5.727, 5.992, 11.703], [0.214, 1.74, 13.222], [3.707, 2.256, 11.831], [0.596, 0.721, 8.668], [3.572, 9.103, 16.899], [4.922, 3.377, 13.748], [3.448, 6.298, 5.807], [4.139, 8.991, 5.517], [6.929, 4.072, 15.402], [3.256, 0.703, 11.666], [7.894, 2.044, 8.957], [2.056, 1.378, 8.986], [2.711, 8.027, 12.391], [9.302, 8.392, 10.034], [10.435, 9.713, 12.27], [6.474, 6.531, 10.358], [5.092, 8.764, 17.368], [9.979, 4.248, 10.558], [6.782, 1.657, 13.926], [1.498, 8.148, 5.387], [10.365, 4.466, 8.974], [8.36, 1.777, 10.513], [6.758, 9.815, 5.756], [2.825, 8.132, 7.598], [6.631, 2.965, 9.422], [8.307, 6.558, 8.267], [2.994, 7.885, 5.99], [3.978, 8.065, 10.017], [2.67, 0.52, 10.175], [3.892, 3.732, 12.547], [8.932, 0.849, 6.807], [2.422, 5.174, 16.211], [9.318, 9.075, 5.489], [3.603, 5.219, 7.068], [0.397, 2.699, 7.059], [4.455, 2.186, 7.454], [5.073, 0.924, 6.617], [4.538, 4.862, 11.516], [0.471, 4.609, 11.734], [5.297, 2.321, 8.853], [10.45, 8.149, 7.596], [1.056, 3.74, 8.168], [5.179, 7.453, 12.269], [9.045, 8.014, 8.426], [8.076, 9.159, 7.848], [2.116, 5.736, 24.553], [3.783, 7.298, 20.341], [9.112, 5.736, 24.55], [8.012, 4.642, 17.035], [3.496, 3.421, 19.062], [3.726, 9.288, 20.095], [2.99, 7.854, 16.014], [4.853, 2.107, 18.347], [9.105, 2.926, 24.609], [2.111, 0.485, 24.559], [0.363, 1.777, 24.187], [0.367, 0.524, 22.604], [7.777, 3.338, 19.676], [9.118, 9.615, 23.09], [9.117, 0.487, 24.561], [0.362, 3.25, 22.801], [3.864, 7.026, 24.185], [8.896, 0.911, 16.507], [0.998, 4.95, 18.501], [5.614, 8.176, 24.613], [7.406, 6.309, 20.587], [5.609, 0.485, 24.546], [1.989, 6.774, 17.65], [7.372, 0.518, 22.603], [2.115, 4.363, 23.082], [4.088, 0.428, 18.983], [0.933, 7.26, 19.443], [3.375, 0.019, 16.17], [7.297, 0.26, 20.463], [9.608, 5.057, 15.909], [9.109, 4.361, 23.084], [7.35, 5.772, 22.603], [9.858, 8.481, 19.344], [2.003, 3.482, 17.479], [7.936, 5.351, 18.965], [5.607, 4.365, 23.086], [2.116, 2.928, 24.61], [2.068, 4.766, 20.979], [2.114, 8.178, 24.611], [6.158, 3.804, 17.95], [1.996, 9.868, 20.91], [6.315, 1.926, 19.874], [7.368, 8.496, 22.801], [5.454, 9.561, 14.329], [5.609, 5.734, 24.564], [9.119, 9.716, 20.852], [3.852, 0.516, 22.598], [7.386, 9.28, 16.182], [5.615, 9.607, 23.082], [5.606, 2.926, 24.61], [1.104, 1.903, 18.414], [3.865, 8.492, 22.793], [8.706, 7.751, 17.996], [3.859, 1.776, 24.179], [3.902, 5.357, 20.202], [3.861, 3.24, 22.785], [9.108, 4.411, 20.958], [7.363, 7.025, 24.187], [0.367, 8.496, 22.791], [0.368, 5.773, 22.598], [7.356, 3.246, 22.791], [0.295, 5.55, 20.389], [0.367, 7.029, 24.181], [2.116, 9.614, 23.084], [3.868, 5.769, 22.602], [0.33, 0.774, 16.632], [3.846, 5.899, 18.209], [5.623, 9.743, 20.978], [7.36, 1.779, 24.182], [9.119, 8.176, 24.613], [9.262, 7.025, 20.737], [0.4, 7.282, 16.544], [6.939, 8.046, 14.105], [2.713, 6.672, 14.094], [2.711, 8.75, 18.254], [6.999, 3.51, 13.635], [6.177, 1.132, 16.782], [0.445, 0.964, 20.241], [3.881, 2.776, 16.581], [7.486, 10.133, 18.506], [6.834, 8.034, 17.701], [0.948, 2.573, 15.942], [0.094, 10.11, 18.424], [6.66, 6.431, 16.749], [8.804, 3.665, 13.371], [4.778, 4.914, 16.391], [5.816, 4.813, 20.818], [0.404, 3.755, 13.77], [4.668, 6.168, 14.681], [2.296, 0.319, 12.905], [4.903, 0.992, 14.85], [8.006, 8.654, 12.39], [0.617, 10.269, 14.908], [8.748, 3.118, 18.02], [8.874, 1.734, 20.371], [6.485, 7.686, 19.55], [8.739, 7.282, 14.822]]}, "structure_after_r2SCAN": {"cell_angstrom": [10.5, 10.5, 30.0], "elements": "Si Si O O O Si O Si Si O O Si O O Si O O O O O O Si O O Si Si Si Si O O O Si O O O O Si O Si O O O O O Si O O O Si O O Si O Si O O Si O O O Si O Si O O O O O Si O Si O O O O Hf O Hf O Hf O O Hf O Hf Hf O O Hf O O O Hf O Hf O Hf O O O Hf O Hf O Hf Hf O Hf O O O O O O O O O O O O Hf O O O O Hf Hf O O Hf O O O Hf Hf Hf O Hf O O Hf O O O Ce Ce O Ta O Ce O O Ta O O O O Ce O Ce O O Ce O O O O O O", "tags": "0110110001000111101101101011110110011101111111001001001110100000110001002121111122221222211212122111112211122121112121212212121212222122211122111111111111111111111111111", "positions_angstrom": [[5.265, 9.789, 6.443], [7.62, 5.716, 9.483], [2.744, 4.363, 13.213], [4.364, 3.748, 6.848], [8.648, 5.15, 10.584], [10.29, 6.557, 15.229], [2.082, 4.79, 7.498], [4.171, 7.804, 8.456], [0.012, 1.104, 7.17], [4.517, 10.09, 11.68], [4.382, 6.175, 8.175], [0.307, 8.926, 6.178], [2.952, 1.602, 7.653], [0.767, 6.194, 13.965], [9.147, 9.329, 11.358], [7.009, 2.66, 11.042], [6.805, 5.415, 12.72], [5.263, 8.869, 7.82], [9.687, 2.642, 10.74], [8.472, 0.251, 10.897], [6.665, 4.502, 8.968], [4.11, 8.5, 11.564], [1.817, 2.931, 9.381], [0.81, 10.486, 6.281], [7.775, 0.252, 16.785], [8.231, 9.89, 6.415], [0.783, 0.207, 13.266], [5.791, 6.023, 11.64], [0.237, 1.721, 13.198], [3.809, 2.279, 11.732], [0.596, 0.721, 8.668], [3.849, 9.11, 16.779], [5.074, 3.37, 13.639], [3.448, 6.298, 5.807], [4.139, 8.991, 5.517], [7.122, 4.106, 15.244], [3.343, 0.73, 11.596], [7.896, 2.037, 8.939], [2.056, 1.378, 8.986], [2.806, 8.127, 12.407], [9.347, 8.398, 10.01], [10.504, 9.72, 12.201], [6.515, 6.576, 10.299], [5.377, 8.795, 17.232], [10.002, 4.242, 10.551], [6.962, 1.665, 13.804], [1.498, 8.148, 5.387], [10.365, 4.466, 8.974], [8.389, 1.77, 10.484], [6.758, 9.815, 5.756], [2.825, 8.132, 7.598], [6.639, 2.962, 9.406], [8.307, 6.558, 8.267], [2.994, 7.885, 5.99], [3.99, 8.08, 10.014], [2.72, 0.506, 10.134], [4.015, 3.732, 12.471], [8.932, 0.849, 6.807], [2.681, 5.174, 16.061], [9.318, 9.075, 5.489], [3.603, 5.219, 7.068], [0.397, 2.699, 7.059], [4.455, 2.186, 7.454], [5.073, 0.924, 6.617], [4.622, 4.884, 11.445], [0.566, 4.597, 11.665], [5.297, 2.321, 8.853], [10.45, 8.149, 7.596], [1.056, 3.74, 8.168], [5.237, 7.472, 12.218], [9.045, 8.014, 8.426], [8.076, 9.159, 7.848], [2.44, 5.768, 24.38], [4.126, 7.307, 20.175], [9.435, 5.768, 24.376], [8.247, 4.663, 16.87], [3.782, 3.438, 18.914], [4.055, 9.298, 19.945], [3.285, 7.852, 15.899], [5.141, 2.126, 18.22], [9.428, 2.958, 24.436], [2.434, 0.517, 24.386], [0.686, 1.809, 24.014], [0.69, 0.556, 22.43], [8.089, 3.365, 19.525], [9.442, 9.647, 22.916], [9.44, 0.519, 24.387], [0.686, 3.282, 22.627], [4.187, 7.057, 24.012], [9.154, 0.932, 16.36], [1.279, 4.957, 18.357], [5.937, 8.207, 24.439], [7.702, 6.332, 20.424], [5.933, 0.517, 24.372], [2.263, 6.783, 17.51], [7.695, 0.55, 22.43], [2.438, 4.395, 22.908], [4.379, 0.44, 18.833], [1.223, 7.286, 19.282], [3.579, 0.022, 16.061], [7.611, 0.293, 20.298], [9.853, 5.054, 15.736], [9.433, 4.393, 22.91], [7.673, 5.804, 22.43], [10.141, 8.488, 19.176], [2.283, 3.49, 17.332], [8.21, 5.376, 18.79], [5.93, 4.397, 22.912], [2.44, 2.96, 24.436], [2.381, 4.794, 20.813], [2.437, 8.21, 24.438], [6.399, 3.852, 17.782], [2.304, 9.882, 20.736], [6.627, 1.95, 19.71], [7.692, 8.528, 22.627], [5.608, 9.529, 14.243], [5.933, 5.765, 24.39], [9.446, 9.753, 20.677], [4.175, 0.548, 22.424], [7.623, 9.308, 16.02], [5.938, 9.639, 22.909], [5.93, 2.958, 24.436], [1.392, 1.919, 18.279], [4.188, 8.524, 22.619], [9.014, 7.783, 17.795], [4.182, 1.808, 24.006], [4.212, 5.366, 20.055], [4.184, 3.272, 22.611], [9.43, 4.442, 20.777], [7.687, 7.057, 24.014], [0.69, 8.528, 22.617], [0.692, 5.805, 22.425], [7.68, 3.278, 22.617], [0.607, 5.588, 20.237], [0.69, 7.061, 24.008], [2.439, 9.646, 22.91], [4.192, 5.801, 22.428], [0.587, 0.783, 16.505], [4.1, 5.909, 18.06], [5.949, 9.777, 20.81], [7.683, 1.811, 24.008], [9.442, 8.208, 24.439], [9.552, 7.052, 20.561], [0.7, 7.267, 16.351], [7.052, 7.959, 14.054], [2.898, 6.675, 14.006], [3.0, 8.752, 18.134], [7.153, 3.522, 13.474], [6.431, 1.159, 16.644], [0.765, 0.966, 20.098], [4.141, 2.76, 16.444], [7.769, 10.15, 18.341], [7.131, 8.058, 17.558], [1.215, 2.575, 15.807], [0.398, 10.131, 18.284], [6.906, 6.467, 16.586], [8.934, 3.72, 13.202], [5.033, 4.92, 16.249], [6.14, 4.825, 20.644], [0.548, 3.756, 13.702], [4.917, 6.198, 14.554], [2.37, 0.38, 12.822], [5.112, 0.988, 14.738], [8.077, 8.614, 12.338], [0.791, 10.225, 14.818], [8.986, 3.136, 17.831], [9.197, 1.763, 20.196], [6.81, 7.736, 19.404], [8.956, 7.302, 14.729]]}, "run_times": ["melt and quench of 2 cells with the learned potential PET-MAD, 64 runs (169 atoms): 2,068 to 5,326 s each on 4 vCPUs (AMD EPYC, Intel Xeon).", "r²SCAN relaxation, 127 runs (169 atoms): 461 to 5,617 s each on 16 vCPUs (AMD EPYC, Intel Xeon).", "HSE06 single point, 4 runs (169 atoms): 771 to 1,297 s each on 16 vCPUs (AMD EPYC, Intel Xeon)."]}